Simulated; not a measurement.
{"formula": "RbLaTa2O7", "space_group": "P4/mmm", "property": "band gap under pressure", "method": {"name": "r²SCAN, from cells of slightly less and more volume with the shape and atoms relaxed, at 0 K", "program": "dft", "known_error": "In our tests of r²SCAN on nine mostly stiff crystals without moments, the gap's dE/d ln V was on average 1.0 eV from the measured one and its dE/dP 7 meV per GPa, though a soft crystal's error per GPa can be many times that."}, "notes": ["The slopes leave out spin–orbit coupling, which can change them.", "The remaining notes are on the crystal's structure and ground state.", "The gap in r²SCAN is typically 20 to 30% too narrow, by our tests."], "caution": "Some of these results are doubtful; see the notes after them.", "structure": {"cell": {"a": 3.876, "c": 11.238}, "sites": [["Rb", "1a", 0, 0, 0], ["La", "1b", 0, 0, 0.5], ["Ta", "2h", 0.5, 0.5, 0.2961], ["O", "1d", 0.5, 0.5, 0.5], ["O", "2h", 0.5, 0.5, 0.1375], ["O", "4i", 0, 0.5, 0.3345]], "relaxed_in": "r²SCAN", "starting_structure": "a calculated one from the Materials Project"}, "values": {"gap_slope_with_pressure_meV_per_GPa": 10.1, "gap_slope_with_log_volume_eV": -0.83, "least_direct_gap_slope_with_log_volume_eV": null, "hydrostatic_bulk_modulus_GPa": 81.7}, "ground_state": {"method": "r²SCAN", "program": "dft", "energy_above_hull_meV_per_atom": 14, "band_gap_eV": 2.84, "band_gap_with_spin_orbit_eV": 2.84, "magnetic_order": "none"}, "notes_on_the_results": {"notes": ["With 2% less and more volume (steps of 0.02 in ln V), and the shape and atoms relaxed, the pressure changes by +1.76 and −1.51 GPa, which is a bulk modulus of 81.7 GPa. Each 1% of volume changes a by 0.19% and c by 0.62%.", "The r²SCAN gap changes by +16 meV when squeezed and by −17 meV when stretched, so dE/d ln V is −0.83 eV and dE/dP is 10.1 meV per GPa.", "The least direct gap changes by −36 meV when squeezed and by +27 meV when stretched. Those make no single slope. The squeezed side alone gives a dE/d ln V of 1.79 eV and the stretched side 1.34, and neither counts as a result.", "A slope of under 1 eV in the volume is within the method's error, so even its sign is unsure."]}, "run_times": {"this_property": ["r²SCAN relaxation in a fixed cell, 5 runs (11 atoms, 256 k-points): from 7 s (3 steps) to 13 s (5 steps) on 16 vCPUs (AMD EPYC), summing to 52 s.", "r²SCAN single point with band energies, 3 runs (11 atoms, 50 k-points, bands at 24 k-points): 6 to 8 s each on 4 vCPUs (AMD EPYC), summing to 21 s.", "Together these used 15 vCPU-minutes."]}}